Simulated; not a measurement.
{"formula": "Ag2GaSbTe4", "space_group": "Fmm2", "property": "surface energy and work function", "of": {"face": "(0 0 1)", "terminations": ["half a plane of Ag, with 2 Te at 1.20 Å beneath it as cut", "half a plane of Ag, with 2 Te at 1.77 Å beneath it as cut"]}, "method": {"name": "r²SCAN+rVV10 on a slab", "program": "dft", "known_error": "In our r²SCAN tests, work functions were 0.2 eV too low on average and up to 0.7 (37 faces of 16 crystals), and five elements' mean surface energies within 21% of measurement; compounds' are untested."}, "notes": ["The surface stress is rough: in our test on one face of a metal, it went from 0.8 to 1.9 N/m with the mesh and the thickness.", "The cut leaves half of one plane on each side, and a face that ends in a whole plane can have very different values.", "The cut breaks 9.3 Ag–Te (2.78 to 2.80 Å) bonds per nm², for the two new faces together.", "The slab's two sides differ, so its energy and stress are their means, and any pair of numbers is in the order of the terminations.", "The slab is bare and stoichiometric. A learned potential (PET-OMat) chose its cut and starting positions, from which r²SCAN+rVV10 relaxed it, with its middle held. A reconstruction may have been missed, and no other thickness was tried.", "The values leave out spin–orbit coupling.", "The remaining notes are on the crystal's structure and ground state.", "r²SCAN+rVV10 puts Cu's and Ag's filled d levels too high, so such a compound's gap is typically 0.6 to 1.1 eV too narrow, and can close."], "caution": "Some of these results are doubtful; see the notes after them.", "structure": {"cell": {"a": 8.51, "b": 10.131, "c": 11.717}, "sites": [["Ag", "8b", 0.25, 0.25, 0], ["Ga", "4a", 0, 0, 0.2384], ["Sb", "4a", 0, 0, 0.7705], ["Te", "8c", 0, 0.221, 0.3489], ["Te", "8d", 0.2521, 0, 0.1025]], "relaxed_in": "r²SCAN+rVV10", "starting_structure": "a calculated one from the Alexandria database", "slab": {"atoms": 24, "thickness_A": 17.6, "surface_cell": {"a": 6.62, "b": 6.62, "gamma": 99.9}}}, "values": {"mean_surface_energy_J_per_m2": 0.31, "work_function_eV": [4.48, 5.1], "mean_tensile_surface_stress_averaged_over_directions_N_per_m": 0.1, "outer_atoms_move_out_from_slab_middle_A": [{"Ag": -1.82}, {"Ag": -1.31}]}, "ground_state": {"method": "r²SCAN+rVV10", "program": "dft", "energy_above_hull_meV_per_atom": 99, "magnetic_order": "none"}, "notes_on_the_results": {"notes": ["Relaxing moves Ag atoms by up to 1.8 Å, so the values are of a face that has rearranged, and may no longer end as it was cut.", "The slab has a gap of 0.20 eV, at whose middle the Fermi level is taken.", "The atoms of so soft a crystal can stay where the learned potential left them, with forces under the limit, so the outer atoms' moves are unsure."]}, "run_times": {"this_property": ["The learned potential PET-OMat, first guess at the structure, which DFT may not use (8 atoms): 8 s on 4 vCPUs (Intel Xeon).", "The learned potential PET-OMat, screening and relaxations of candidate slabs, 3 runs (at most 112 atoms): from 62 s (1 face) to 3.8 min (13 faces) on 16 vCPUs, summing to 7.0 min.", "r²SCAN+rVV10 relaxation in a fixed cell, 5 runs (cell with vacuum): from 68 s (24 atoms, 30 k-points, 10 steps) to 7.0 min (48 atoms, 18 k-points, 11 steps) on 16 vCPUs, summing to 16 min.", "r²SCAN+rVV10 single point, 9 runs: from 39 s (8 atoms, 972 k-points) to 4.1 min (40 atoms, 36 k-points, cell with vacuum) on 16 vCPUs, summing to 21 min.", "r²SCAN+rVV10 single point with band energies, 2 runs (cell with vacuum): 2.5 min (40 atoms, 36 k-points, bands at 17 k-points) and 2.8 min (24 atoms, 81 k-points, bands at 20 k-points) on 16 vCPUs.", "Together these used 13 vCPU-hours.", "These runs were for 5 cuts of its faces together."]}}